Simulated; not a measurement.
{"material": "amorphous SiO₂/largely crystalline HfO₂ with an oxide layer of 50% Tb and 50% Tm", "family": "dipole layers between amorphous silica and largely crystalline hafnia", "design": {"dopant": "Tb", "codopant": "Tm", "share": 50}, "added_cations_1e14_per_cm2": {"Tb": 3.63, "Tm": 3.63}, "method": "Learned potentials made this structure. NEP89 quenched the two films, and PET-MAD relaxed them, and then, with every mass set to 25 u, melted the middle of the stack at 5000 K, held it at 3200 K for 4.5 ps, cooled it to 1400 K in 9 ps and then to 100 K, and relaxed it. r²SCAN in our DFT code at 500 eV (PAW, Γ point, dipole correction) then relaxed it for up to 12 steps, towards 0.12 eV/Å. Atoms tagged 0 stayed where the potentials put them, and those tagged 2 moved as one body. The undoped stacks' and crystalline oxides' values were calculated beforehand in our DFT code, with the same PAW files. A threshold shift is the vacuum step of a blank, which is the same stack with a layer of HfO₂, less this stack's. The learned potential is poor for open 4f shells, so it melted Y in place of Tb, and only the DFT relaxation tells the two apart. There Tb is trivalent, with its 4f electrons held in the core, so their levels are left out of the gap. The learned potential is poor for open 4f shells, so it melted Lu in place of Tm, and only the DFT relaxation tells the two apart. There Tm is trivalent, with its 4f electrons held in the core, so their levels are left out of the gap.", "check_against_measurements": "This method missed its check: for six elements, differences between mean shifts were 0.32 V off, where 0.25 was allowed and predicting no change gives 0.44. That supports a large change's direction, and not its size. The other quantities are unchecked. No measured shift was compared for Tb. No measured shift was compared for Tm.", "limits": "There is no silicon channel, gate metal or fixed charge, and the layer was put at the interface by hand. The potentials have no explicit long-range electrostatics. PET-MAD's energies favour large dipoles more than r²SCAN's do, so it probably exaggerates differences between layers. The slab's free faces can set its gap. The melt's height is fixed by an assumed volume for each oxide, which the added thickness mostly repeats.", "note": "This is one small glass. Its step scatters from glass to glass by 0.6 to 1.2 V, depending on the layer, so only the mean of many is a prediction. A state's shares are as our DFT code divides it among the atoms, and another division would give other shares.", "caution": "Some of these results are doubtful; see the notes after them.", "zero_of_the_shifts": "The blank only adds HfO₂ to HfO₂, which should shift nothing, yet its vacuum step lies 0.26 ± 0.05 V from that of the stack with no layer, for an unknown cause. So the zero of these shifts is unsure by about that much, and those from the blank were mostly more negative than the measured ones.", "threshold_shift_of_all_cells_V": {"mean": -0.295, "standard_error": 0.077, "cells": 128, "mean_from_the_stack_with_no_layer": -0.03}, "r2SCAN": {"vacuum_step_hafnia_less_silica_eV": -1.634, "slab_gap_eV": 3.792, "highest_filled_state_shares": {"Si": 0.03, "O": 0.95, "Hf": 0.0, "Tm": 0.01, "Tb": 0.0}, "lowest_empty_state_shares": {"Si": 0.0, "O": 0.39, "Hf": 0.61, "Tm": 0.0, "Tb": 0.0}, "threshold_shift_V": 0.09, "largest_force_left_eV_per_angstrom": 2.248, "dopants": {"Tb": {"effective_coordination_number": 5.2, "oxygen_bond_angstrom": 2.282, "share_of_its_oxygens_on_Si": 0.61, "share_of_its_oxygens_on_Hf": 0.33}, "Tm": {"effective_coordination_number": 5.25, "oxygen_bond_angstrom": 2.224, "share_of_its_oxygens_on_Si": 0.48, "share_of_its_oxygens_on_Hf": 0.57}}, "Si_O_Si_bridges": 39, "oxygens_on_one_Si": 18, "O_O_bonds": 0}, "structure_from_the_learned_potentials": {"cell_angstrom": [10.5, 10.5, 29.0], "elements": "Si O Si Si Si O O O O Si O O Si O O O O O Si O O Si O O Si Si O Si O Si O O O O Si O O Si O Si O O O Si Si O Si Si Si O Si O O O Si O O O O O O O O Si O O O O O Si O O Hf O Hf O O O O O O Hf O O O Hf Hf O Hf O O Hf Hf Hf O O Hf O Hf O O Hf Hf Hf O Hf O O O Hf O O Hf Hf Hf O O O O O O Hf O O Hf O O O O O O O O O O Hf O O Hf Hf O O O O O O O Tm O Tb O Tb O Tb O Tm O O Tm Tm O Tb O O", "tags": "00001001110001000001110011011001110110111000011011000011100110111100100022121212221221212222211121112112212222112212212112211122222111111211111111111111111111111111", "positions_angstrom": [[8.664, 9.329, 6.19], [10.185, 8.838, 6.129], [7.684, 6.596, 6.043], [7.259, 2.282, 8.469], [8.054, 8.674, 11.535], [2.057, 10.131, 6.111], [5.978, 1.662, 7.675], [2.564, 5.578, 11.357], [4.452, 6.671, 12.688], [2.843, 2.366, 9.046], [9.453, 3.037, 5.196], [3.985, 9.291, 7.586], [4.941, 5.082, 6.216], [9.646, 8.732, 11.657], [10.035, 4.465, 7.445], [1.264, 8.725, 8.175], [8.048, 9.364, 7.71], [1.68, 3.224, 8.242], [7.469, 8.053, 8.509], [2.015, 9.526, 10.578], [3.33, 7.552, 9.397], [2.22, 10.141, 17.399], [6.226, 5.941, 5.7], [8.746, 0.332, 5.58], [5.287, 4.404, 9.134], [4.189, 5.419, 11.715], [8.416, 2.32, 7.353], [7.816, 1.224, 11.481], [4.129, 3.291, 9.29], [5.539, 1.998, 6.129], [4.389, 0.881, 5.859], [1.084, 4.51, 15.033], [0.836, 7.22, 10.216], [7.848, 1.589, 9.844], [3.386, 0.126, 6.9], [4.089, 4.114, 12.669], [0.493, 4.755, 9.928], [2.026, 5.938, 6.064], [7.569, 7.846, 12.887], [3.311, 10.475, 10.801], [6.749, 3.755, 8.96], [6.88, 1.986, 5.206], [7.811, 8.13, 5.442], [4.512, 8.522, 8.887], [0.859, 4.606, 8.359], [9.232, 1.398, 12.378], [10.245, 1.069, 13.651], [1.22, 8.806, 6.553], [0.968, 5.847, 11.031], [5.186, 5.328, 10.453], [9.922, 4.499, 5.816], [8.8, 5.603, 5.421], [1.813, 5.718, 7.664], [5.887, 7.891, 8.368], [0.239, 4.952, 16.364], [0.275, 5.937, 12.466], [3.684, 0.072, 12.37], [4.932, 5.23, 7.82], [3.539, 5.602, 5.598], [10.415, 9.972, 13.957], [2.156, 3.738, 19.056], [0.9, 5.006, 5.3], [4.563, 9.761, 10.008], [1.845, 8.251, 9.578], [7.74, 7.988, 10.08], [9.329, 5.631, 16.034], [4.967, 3.49, 5.905], [1.839, 7.519, 5.81], [1.537, 7.846, 13.884], [8.409, 1.913, 5.782], [7.998, 6.759, 7.657], [3.024, 1.074, 8.144], [6.139, 5.196, 22.278], [7.251, 3.446, 21.988], [4.992, 0.067, 19.624], [9.972, 10.443, 21.79], [5.066, 3.001, 18.226], [7.582, 1.697, 23.802], [6.63, 1.572, 16.153], [4.773, 1.693, 23.754], [9.971, 3.439, 21.786], [3.475, 10.443, 23.377], [1.07, 0.478, 18.1], [2.003, 10.442, 21.985], [7.252, 10.448, 21.988], [7.812, 8.897, 17.906], [0.887, 1.693, 22.267], [8.592, 9.011, 19.778], [0.889, 8.693, 22.27], [2.331, 8.694, 23.799], [2.33, 1.696, 23.793], [8.727, 3.443, 23.375], [0.889, 5.192, 22.268], [5.02, 0.248, 16.184], [3.73, 6.662, 15.353], [6.284, 5.125, 15.315], [6.14, 8.697, 22.276], [7.423, 3.767, 17.269], [7.449, 5.825, 16.809], [0.576, 5.603, 20.052], [4.723, 10.446, 21.794], [5.252, 6.757, 19.507], [9.029, 6.73, 19.91], [8.726, 10.445, 23.377], [7.584, 5.194, 23.804], [0.105, 3.532, 19.425], [10.025, 1.694, 23.746], [4.773, 5.195, 23.752], [2.001, 6.943, 21.986], [6.137, 1.696, 22.277], [0.615, 1.741, 20.25], [3.448, 1.292, 19.988], [3.476, 6.942, 23.378], [3.473, 3.443, 23.377], [10.087, 0.075, 19.492], [9.97, 6.942, 21.786], [4.773, 8.693, 23.749], [7.261, 6.931, 18.747], [2.33, 5.193, 23.798], [7.297, 7.753, 16.176], [3.307, 6.682, 18.949], [8.729, 6.944, 23.378], [7.583, 8.7, 23.803], [1.364, 1.533, 13.574], [3.816, 3.123, 19.798], [5.85, 5.005, 20.214], [4.722, 6.944, 21.793], [10.025, 5.191, 23.743], [4.722, 3.443, 21.794], [2.002, 3.445, 21.981], [10.025, 8.688, 23.746], [6.154, 1.597, 20.189], [6.212, 10.071, 17.865], [8.765, 4.77, 19.561], [5.61, 8.671, 20.129], [3.42, 5.719, 16.982], [8.989, 2.081, 19.005], [7.251, 6.947, 21.993], [5.543, 3.369, 16.264], [1.304, 7.3, 18.821], [0.811, 8.814, 20.075], [5.337, 5.801, 17.637], [3.795, 10.336, 17.887], [9.086, 10.36, 17.57], [9.836, 7.298, 18.246], [2.47, 0.325, 15.904], [7.392, 10.156, 11.543], [7.172, 3.336, 19.381], [4.91, 9.364, 14.878], [5.777, 7.379, 14.328], [4.484, 1.912, 15.003], [2.24, 9.833, 13.932], [2.859, 1.562, 10.51], [2.347, 5.92, 13.768], [3.483, 3.893, 16.238], [9.944, 7.85, 13.421], [0.061, 3.532, 17.232], [1.935, 8.568, 17.381], [8.69, 1.88, 16.815], [1.65, 2.452, 15.557], [9.914, 1.864, 15.063], [4.66, 2.067, 12.809], [6.635, 2.071, 12.162], [1.325, 5.883, 17.182]]}, "structure_after_r2SCAN": {"cell_angstrom": [10.5, 10.5, 29.0], "elements": "Si O Si Si Si O O O O Si O O Si O O O O O Si O O Si O O Si Si O Si O Si O O O O Si O O Si O Si O O O Si Si O Si Si Si O Si O O O Si O O O O O O O O Si O O O O O Si O O Hf O Hf O O O O O O Hf O O O Hf Hf O Hf O O Hf Hf Hf O O Hf O Hf O O Hf Hf Hf O Hf O O O Hf O O Hf Hf Hf O O O O O O Hf O O Hf O O O O O O O O O O Hf O O Hf Hf O O O O O O O Tm O Tb O Tb O Tb O Tm O O Tm Tm O Tb O O", "tags": "00001001110001000001110011011001110110111000011011000011100110111100100022121212221221212222211121112112212222112212212112211122222111111211111111111111111111111111", "positions_angstrom": [[8.664, 9.329, 6.19], [10.185, 8.838, 6.129], [7.684, 6.596, 6.043], [7.259, 2.282, 8.469], [8.088, 8.673, 11.462], [2.057, 10.131, 6.111], [5.978, 1.662, 7.675], [2.56, 5.538, 11.363], [4.402, 6.818, 12.647], [2.841, 2.366, 9.052], [9.453, 3.037, 5.196], [3.985, 9.291, 7.586], [4.941, 5.082, 6.216], [9.644, 8.763, 11.722], [10.035, 4.465, 7.445], [1.264, 8.725, 8.175], [8.048, 9.364, 7.71], [1.68, 3.224, 8.242], [7.469, 8.053, 8.509], [2.006, 9.487, 10.604], [3.327, 7.54, 9.378], [1.943, 10.501, 17.172], [6.226, 5.941, 5.7], [8.746, 0.332, 5.58], [5.271, 4.406, 9.146], [4.219, 5.512, 11.721], [8.416, 2.32, 7.353], [7.667, 1.186, 11.407], [4.106, 3.306, 9.358], [5.539, 1.998, 6.129], [4.389, 0.881, 5.859], [0.87, 4.701, 14.931], [0.847, 7.2, 10.212], [7.838, 1.598, 9.822], [3.386, 0.126, 6.9], [4.257, 4.227, 12.704], [0.482, 4.743, 9.914], [2.026, 5.938, 6.064], [7.472, 7.919, 12.782], [3.278, 10.491, 10.792], [6.733, 3.756, 8.956], [6.88, 1.986, 5.206], [7.811, 8.13, 5.442], [4.512, 8.522, 8.887], [0.859, 4.606, 8.359], [9.026, 1.395, 12.344], [10.02, 1.091, 13.592], [1.22, 8.806, 6.553], [0.964, 5.816, 11.01], [5.2, 5.378, 10.449], [9.922, 4.499, 5.816], [8.8, 5.603, 5.421], [1.813, 5.718, 7.664], [5.887, 7.891, 8.368], [0.041, 5.401, 16.126], [0.279, 5.949, 12.44], [3.605, 0.049, 12.369], [4.932, 5.23, 7.82], [3.539, 5.602, 5.598], [10.175, 10.043, 14.054], [1.658, 4.169, 18.725], [0.9, 5.006, 5.3], [4.53, 9.763, 10.008], [1.848, 8.233, 9.569], [7.872, 7.908, 10.038], [9.232, 6.232, 15.544], [4.967, 3.49, 5.905], [1.839, 7.519, 5.81], [1.293, 7.807, 13.957], [8.409, 1.913, 5.782], [7.998, 6.759, 7.657], [3.024, 1.074, 8.144], [5.728, 5.744, 22.002], [6.84, 3.994, 21.712], [4.609, 0.639, 19.418], [9.561, 10.991, 21.514], [4.607, 3.798, 17.871], [7.17, 2.244, 23.526], [6.276, 2.425, 15.776], [4.362, 2.241, 23.478], [9.56, 3.986, 21.51], [3.064, 10.991, 23.101], [0.802, 0.878, 17.834], [1.592, 10.99, 21.709], [6.842, 10.996, 21.712], [7.376, 9.578, 17.692], [0.476, 2.241, 21.991], [8.274, 9.534, 19.49], [0.478, 9.241, 21.993], [1.92, 9.242, 23.523], [1.919, 2.244, 23.517], [8.316, 3.991, 23.099], [0.478, 5.74, 21.992], [4.714, 1.038, 16.079], [3.593, 7.982, 15.016], [6.184, 5.972, 15.08], [5.729, 9.245, 22.0], [7.038, 4.555, 17.055], [7.411, 6.504, 16.548], [0.224, 6.074, 19.832], [4.312, 10.994, 21.518], [4.893, 7.351, 19.228], [8.607, 7.328, 19.662], [8.315, 10.993, 23.1], [7.172, 5.742, 23.528], [-0.392, 4.042, 19.191], [9.614, 2.242, 23.47], [4.362, 5.742, 23.476], [1.59, 7.491, 21.71], [5.726, 2.244, 22.001], [0.175, 2.242, 19.965], [3.09, 1.909, 19.65], [3.064, 7.49, 23.102], [3.062, 3.991, 23.101], [9.769, 0.564, 19.193], [9.559, 7.49, 21.51], [4.362, 9.241, 23.473], [6.924, 7.529, 18.488], [1.919, 5.741, 23.522], [7.105, 8.441, 15.98], [2.97, 7.268, 18.729], [8.318, 7.491, 23.101], [7.172, 9.247, 23.527], [1.118, 1.547, 13.358], [3.357, 3.755, 19.487], [5.424, 5.592, 19.933], [4.311, 7.491, 21.517], [9.614, 5.739, 23.467], [4.311, 3.991, 21.518], [1.591, 3.993, 21.705], [9.614, 9.236, 23.469], [5.735, 2.215, 19.927], [5.924, 10.929, 17.708], [8.344, 5.344, 19.448], [5.314, 9.24, 19.863], [3.129, 6.918, 16.621], [8.513, 2.67, 18.716], [6.84, 7.495, 21.717], [5.148, 4.284, 15.964], [0.924, 7.634, 18.637], [0.399, 9.241, 19.793], [4.98, 6.737, 17.303], [3.49, 10.633, 17.722], [8.723, 10.961, 17.35], [9.46, 7.614, 17.936], [2.291, 0.578, 15.675], [7.327, 10.099, 11.349], [6.733, 3.949, 19.11], [5.034, 10.458, 14.59], [5.657, 8.081, 14.126], [3.809, 2.595, 15.095], [2.016, 9.825, 13.839], [2.778, 1.554, 10.508], [2.306, 6.03, 13.686], [3.444, 5.22, 15.578], [9.741, 7.757, 13.503], [-0.551, 4.155, 17.067], [1.575, 8.941, 17.124], [8.342, 2.53, 16.526], [1.378, 2.598, 15.196], [9.744, 2.049, 14.925], [4.558, 2.055, 12.958], [6.42, 1.92, 12.084], [1.133, 6.356, 16.907]]}, "notes_on_the_results": {"known_limit": "Where our DFT code holds a lanthanide's 4f shell in the core, it uses pslibrary's PAW files with an added f projector. That projector was set by agreement with VASP, so a repeat in VASP isn't wholly independent. "}, "run_times": ["melt and quench of 2 cells with the learned potential PET-MAD, 64 runs (164 atoms): 1,967 to 5,433 s each on 4 vCPUs (AMD EPYC, Intel Xeon).", "r²SCAN relaxation in our DFT code, 128 runs (164 atoms): 155 to 978 s each on 16 vCPUs (AMD EPYC, Intel Xeon).", "HSE06 single point in our DFT code, 4 runs (164 atoms): 608 to 1,750 s each on 16 vCPUs (AMD EPYC, Intel Xeon)."]}